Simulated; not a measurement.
{"formula": "MgIr", "space_group": "Cmmm", "property": "orbital make-up of the electronic states", "method": {"name": "r²SCAN, with Löwdin's projections of the states", "program": "our DFT code", "known_error": "In our tests on 61 crystals, our DFT code and VASP agreed within 0.05 eV on a centre and 1 point on a share nine times in ten, but another choice of orbitals often changes a share by 10 to 60% of itself, and typically moves a centre by 0.1 eV, or by 0.3 for an early metal's d and 0.7 for a metal's p."}, "notes": ["Our DFT code projects the states on free atoms' orbitals, made orthogonal by Löwdin's method, and our own script averages over energy, so counts and shares are approximate.", "A shell's centre is the mean energy of the middle 80% of its filled states, over all its element's atoms, and its marks are the means around their 10% and 90% points. Its count includes its share of the bonds, so a formally empty shell has one too.", "Energies are from the Fermi level, and states are counted down to −12 eV. A shell may have gaps between its marks, so its centre is a mean and needn't be a level. Weight in a distant band can pull a mark far out, and the centre too.", "Densities of states are of both spins, and are converged to about 5%, except beside narrow peaks and in dips. Those at the Fermi level are averaged over about 0.1 eV, so beside a steep edge they take in its tail.", "The rest of the states lies in shells that aren't named, such as most elements' outer s, or in no orbital, as between the atoms. Most metals' empty p shells aren't projected on, so their neighbours' counts and shares take in part of that weight.", "These states are calculated without spin–orbit coupling, which would split Ir 5d."], "caution": "The crystal's structure or ground state is in some doubt; see the notes after the results.", "structure": {"cell": {"a": 3.021, "b": 13.687, "c": 4.379}, "sites": [["Mg", "2a", 0, 0, 0], ["Mg", "4j", 0, 0.1568, 0.5], ["Ir", "2c", 0.5, 0, 0.5], ["Ir", "4i", 0, 0.3276, 0]], "relaxed_in": "r²SCAN", "starting_structure": "a calculated one from the Alexandria database"}, "values": {"filled_shells": {"Ir 5d": {"electrons_per_atom": 8.4, "centre_eV": -2.68, "lower_mark_eV": -4.8, "upper_mark_eV": -0.9}}, "states_at_the_fermi_level_per_eV_per_atom": 0.28, "mean_states_per_eV_per_atom_in_ranges_from_the_fermi_level": {"−1.5 to 0 eV": 0.8, "−0.3 to 0 eV": 0.28, "0 to 0.3 eV": 0.3, "0 to 1.5 eV": 0.41}, "shares_at_the_fermi_level_percent": {"Ir 5d": 67, "the rest": 33}, "states_at_the_fermi_level_per_eV_per_atom_of_its_element": {"Ir 5d": 0.37}}, "ground_state": {"method": "r²SCAN", "program": "our DFT code", "energy_above_hull_meV_per_atom": 92, "magnetic_order": "none"}, "notes_on_the_results": {"notes": ["Within 1.5 eV of the Fermi level the density of states, per eV and atom and averaged over about 0.1 eV, is highest (1.33) at −0.90 eV. It stays above half of that from −2.63 to −0.63 eV, which reaches beyond those 1.5 eV. Within 1.5 eV of the Fermi level it is lowest (0.24) at +1.25 eV.", "The remaining notes are on the crystal's structure and ground state.", "The crystal lies 92 meV per atom above another structure of this formula, one from the Materials Project in space group Cmce."]}, "run_times": {"this_property": ["Our DFT code, r²SCAN single point with density of states (6 atoms, 1,152 k-points, 7,260-point k-mesh for the density of states): 17 s on 16 vCPUs (AMD EPYC)."]}}